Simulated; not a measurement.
{"series": "Core levels after adsorption of the β-diketones on bare NiSi(010), in the setting Pnma, whose b is the shortest axis", "what_changes": "the end groups", "about": "These values are gathered from the members' own records, and the series may have further members that aren't given here. A pair of members is compared in the methods that have both. The methods disagree on it if two put it in opposite orders, each by more than any stated margin, and it's otherwise too close to tell if one is within that margin. Signs are counted likewise. A percentage is null where the mean size is within the margin. Agreement between methods doesn't show that they're right.", "quantities": [{"quantity": "O 1s binding energy from the Fermi level, in eV", "methods_and_checks": ["Plane-wave PAW DFT in VASP 6.6.1, as the difference of total energies with and without a core hole, corrected on a surface for the hole's periodic images. Each functional takes the same structure, which r²SCAN+rVV10 in our DFT code relaxed, mostly from a learned potential's proposal. Each element's binding energies are tied to one measured line, so the functionals' agreement on their size shows little, and it's their changes between members that test them. The runs have a frozen core, and on our test molecules r²SCAN's 2p shifts of Al, Si, P and S were on average 6 to 7% larger than all-electron PySCF's, by up to 0.6 eV, and some metals' were off by as large a share or more. A small shift whose initial- and final-state parts nearly cancel can be off by a larger one. A member with unlike atoms of an element gives the sort that its note names. Unless the quantity names an element, that atom can be of another element from one member to the next, as the one that binds comes first. Outside metals each face has its own zero, its vacuum level, so a change of binding energy between faces includes that of their potentials, and spectra wouldn't show it as it stands. Members can differ in their site and coverage, and their own records have the known errors."], "members": [{"member": "Hacac", "note": "1s of O in Hacac, bonded to H and C, and to Si of the surface; its sort is unchecked against measurements", "r²SCAN": 533.37, "RPBE": 533.29, "PBEsol": 533.39}, {"member": "Hhfac", "note": "1s of O in Hhfac, bonded to H and C, and to Si of the surface; its sort is unchecked against measurements", "r²SCAN": 533.73, "RPBE": 533.62, "PBEsol": 533.72}], "agreement": {"margin": 0.1, "all methods": {"on_each_member's_sign": {"agree": 2, "disagree": 0}, "on_each_pair's_order": {"agree": 1, "disagree": 0}}, "RPBE against r²SCAN": {"on_each_member's_sign": {"agree": 2, "disagree": 0}, "on_each_pair's_order": {"agree": 1, "disagree": 0}, "mean_difference": -0.095, "mean_absolute_difference_as_percent_of_the_mean_size": 0.0, "mean_absolute_difference_in_changes_between_members_as_percent_of_their_mean_size": 8.3}, "PBEsol against r²SCAN": {"on_each_member's_sign": {"agree": 2, "disagree": 0}, "on_each_pair's_order": {"agree": 1, "disagree": 0}, "mean_difference": 0.005, "mean_absolute_difference_as_percent_of_the_mean_size": 0.0, "mean_absolute_difference_in_changes_between_members_as_percent_of_their_mean_size": 8.3}}}, {"quantity": "shift of the named atom's line from the free molecule's, in eV", "methods_and_checks": ["Plane-wave PAW DFT in VASP 6.6.1, as the difference of total energies with and without a core hole, corrected on a surface for the hole's periodic images. Each functional takes the same structure, which r²SCAN+rVV10 in our DFT code relaxed, mostly from a learned potential's proposal. Each element's binding energies are tied to one measured line, so the functionals' agreement on their size shows little, and it's their changes between members that test them. The runs have a frozen core, and on our test molecules r²SCAN's 2p shifts of Al, Si, P and S were on average 6 to 7% larger than all-electron PySCF's, by up to 0.6 eV, and some metals' were off by as large a share or more. A small shift whose initial- and final-state parts nearly cancel can be off by a larger one. A member with unlike atoms of an element gives the sort that its note names. Unless the quantity names an element, that atom can be of another element from one member to the next, as the one that binds comes first. Outside metals each face has its own zero, its vacuum level, so a change of binding energy between faces includes that of their potentials, and spectra wouldn't show it as it stands. Members can differ in their site and coverage, and their own records have the known errors."], "members": [{"member": "Hacac", "note": "1s of O in Hacac, bonded to H and C, and to Si of the surface; counted from free Hacac's O bonded to H and C; its sort is unchecked against measurements", "r²SCAN": -0.6, "RPBE": -0.75, "PBEsol": -0.6}, {"member": "Hhfac", "note": "1s of O in Hhfac, bonded to H and C, and to Si of the surface; counted from free Hhfac's O bonded to H and C; its sort is unchecked against measurements", "r²SCAN": -1.99, "RPBE": -2.06, "PBEsol": -1.94}], "agreement": {"margin": 0.1, "all methods": {"on_each_member's_sign": {"agree": 2, "disagree": 0}, "on_each_pair's_order": {"agree": 1, "disagree": 0}}, "RPBE against r²SCAN": {"on_each_member's_sign": {"agree": 2, "disagree": 0}, "on_each_pair's_order": {"agree": 1, "disagree": 0}, "mean_difference": -0.11, "mean_absolute_difference_as_percent_of_the_mean_size": 8.5, "mean_absolute_difference_in_changes_between_members_as_percent_of_their_mean_size": 5.8}, "PBEsol against r²SCAN": {"on_each_member's_sign": {"agree": 2, "disagree": 0}, "on_each_pair's_order": {"agree": 1, "disagree": 0}, "mean_difference": 0.025, "mean_absolute_difference_as_percent_of_the_mean_size": 1.9, "mean_absolute_difference_in_changes_between_members_as_percent_of_their_mean_size": 3.6}}}, {"quantity": "C 1s binding energy from the Fermi level, in eV", "methods_and_checks": ["Plane-wave PAW DFT in VASP 6.6.1, as the difference of total energies with and without a core hole, corrected on a surface for the hole's periodic images. Each functional takes the same structure, which r²SCAN+rVV10 in our DFT code relaxed, mostly from a learned potential's proposal. Each element's binding energies are tied to one measured line, so the functionals' agreement on their size shows little, and it's their changes between members that test them. The runs have a frozen core, and on our test molecules r²SCAN's 2p shifts of Al, Si, P and S were on average 6 to 7% larger than all-electron PySCF's, by up to 0.6 eV, and some metals' were off by as large a share or more. A small shift whose initial- and final-state parts nearly cancel can be off by a larger one. A member with unlike atoms of an element gives the sort that its note names. Unless the quantity names an element, that atom can be of another element from one member to the next, as the one that binds comes first. Outside metals each face has its own zero, its vacuum level, so a change of binding energy between faces includes that of their potentials, and spectra wouldn't show it as it stands. Members can differ in their site and coverage, and their own records have the known errors."], "members": [{"member": "Hacac", "note": "1s of C in Hacac, bonded to 2 C and O, and to Si of the surface; its sort is unchecked against measurements", "r²SCAN": 286.1, "RPBE": 286.03, "PBEsol": 286.16}, {"member": "Hhfac", "note": "1s of C in Hhfac, bonded to O and 2 C, and to Si of the surface; its sort is unchecked against measurements", "r²SCAN": 286.53, "RPBE": 286.44, "PBEsol": 286.58}], "agreement": {"margin": 0.1, "all methods": {"on_each_member's_sign": {"agree": 2, "disagree": 0}, "on_each_pair's_order": {"agree": 1, "disagree": 0}}, "RPBE against r²SCAN": {"on_each_member's_sign": {"agree": 2, "disagree": 0}, "on_each_pair's_order": {"agree": 1, "disagree": 0}, "mean_difference": -0.08, "mean_absolute_difference_as_percent_of_the_mean_size": 0.0, "mean_absolute_difference_in_changes_between_members_as_percent_of_their_mean_size": 4.7}, "PBEsol against r²SCAN": {"on_each_member's_sign": {"agree": 2, "disagree": 0}, "on_each_pair's_order": {"agree": 1, "disagree": 0}, "mean_difference": 0.055, "mean_absolute_difference_as_percent_of_the_mean_size": 0.0, "mean_absolute_difference_in_changes_between_members_as_percent_of_their_mean_size": 2.3}}}, {"quantity": "shift from the substrate's own line, of a surface atom that the species has changed, in eV", "methods_and_checks": ["Plane-wave PAW DFT in VASP 6.6.1, as the difference of total energies with and without a core hole, corrected on a surface for the hole's periodic images. Each functional takes the same structure, which r²SCAN+rVV10 in our DFT code relaxed, mostly from a learned potential's proposal. Each element's binding energies are tied to one measured line, so the functionals' agreement on their size shows little, and it's their changes between members that test them. The runs have a frozen core, and on our test molecules r²SCAN's 2p shifts of Al, Si, P and S were on average 6 to 7% larger than all-electron PySCF's, by up to 0.6 eV, and some metals' were off by as large a share or more. A small shift whose initial- and final-state parts nearly cancel can be off by a larger one. A member with unlike atoms of an element gives the sort that its note names. Unless the quantity names an element, that atom can be of another element from one member to the next, as the one that binds comes first. Outside metals each face has its own zero, its vacuum level, so a change of binding energy between faces includes that of their potentials, and spectra wouldn't show it as it stands. Members can differ in their site and coverage, and their own records have the known errors."], "members": [{"member": "Hacac", "note": "2p3/2 of surface Ni bonded to 4 Si, and to 2 C of the species; its sort is unchecked against measurements", "r²SCAN": -0.71, "RPBE": -0.68, "PBEsol": -0.67}, {"member": "Hhfac", "note": "2p3/2 of surface Ni bonded to 4 Si, and to 2 C of the species; its sort is unchecked against measurements", "r²SCAN": -0.22, "RPBE": -0.22, "PBEsol": -0.22}], "agreement": {"margin": 0.1, "all methods": {"on_each_member's_sign": {"agree": 2, "disagree": 0}, "on_each_pair's_order": {"agree": 1, "disagree": 0}}, "RPBE against r²SCAN": {"on_each_member's_sign": {"agree": 2, "disagree": 0}, "on_each_pair's_order": {"agree": 1, "disagree": 0}, "mean_difference": 0.015, "mean_absolute_difference_as_percent_of_the_mean_size": 3.2, "mean_absolute_difference_in_changes_between_members_as_percent_of_their_mean_size": 6.1}, "PBEsol against r²SCAN": {"on_each_member's_sign": {"agree": 2, "disagree": 0}, "on_each_pair's_order": {"agree": 1, "disagree": 0}, "mean_difference": 0.02, "mean_absolute_difference_as_percent_of_the_mean_size": 4.3, "mean_absolute_difference_in_changes_between_members_as_percent_of_their_mean_size": 8.2}}}]}